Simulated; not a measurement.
{"formula": "Mg2ZrPd3", "space_group": "P4/mmm", "property": "plasma frequency and Fermi velocity", "method": {"name": "r²SCAN", "program": "The DFT code and BoltzTraP2 26.3.1", "known_error": "In our tests on 28 metals, its plasma frequencies missed the measured ones by 13% in the median and were mostly too high, most of all in the magnets Fe and FeSn, at 1.7 and 2.6 times the measured."}, "notes": ["BoltzTraP2 interpolated the bands from 12298 irreducible k-points. The sums over the Fermi surface are at 300 K, without spin–orbit coupling. The plasma frequency is Drude's, unscreened. All electrons are taken to have one mean free path λ, which isn't calculated. Correlations that make electrons heavier are left out.", "These are the figures of the magnetic order that is given, and can change much with that order."], "caution": "The crystal's structure or ground state is in some doubt; see the notes after the results.", "structure": {"cell": {"a": 3.077, "c": 10.496}, "sites": [["Mg", "2g", 0, 0, 0.3422], ["Zr", "1a", 0, 0, 0], ["Pd", "1d", 0.5, 0.5, 0.5], ["Pd", "2h", 0.5, 0.5, 0.1823]], "relaxed_in": "r²SCAN", "starting_structure": "a calculated one from the Alexandria database"}, "values": {"plasma_frequency_eV": 4.81, "rms_fermi_velocity_1e5_m_per_s": 5.67, "resistivity_times_mean_free_path_1e-16_ohm_m2": 13.4, "lowest_plasma_frequency_eV": 4.6, "highest_plasma_frequency_eV": 4.91, "resistivity_times_mean_free_path_along_best_axis_1e-16_ohm_m2": 11.8, "resistivity_times_mean_free_path_along_worst_axis_1e-16_ohm_m2": 18.5}, "ground_state": {"method": "r²SCAN", "program": "dft", "energy_above_hull_meV_per_atom": 21, "magnetic_order": "antiferromagnetic", "kind_of_order_is_decided_in_this_method": false}, "notes_on_the_results": {"notes": ["The plasma frequency is 4.91 eV in the ab plane and 4.60 along c, with a root mean square of 4.81. On their own k-mesh, these sums have 0.46 states per eV and atom at the Fermi level.", "The resistivity times λ is 11.8 × 10⁻¹⁶ Ω m² in the ab plane and 18.5 along c, with a harmonic mean of 13.4.", "The remaining notes are on the crystal's structure and ground state.", "The magnetic order is undecided, since the lowest states are too close to rank with confidence. DFT often gives a metal weak moments that the real one lacks, so this one's may not be real."]}, "run_times": {"this_property": ["r²SCAN single point with band energies, 54 runs (12 atoms, 484 k-points, spin-polarised): from 36 s (bands at 63 k-points) to 56 s (bands at 439 k-points) on 16 vCPUs (AMD EPYC), summing to 39 min.", "BoltzTraP2, band interpolation and Boltzmann transport, 5 runs (12 atoms): from 9 s (22 bands, 63 irreducible k-points) to 32 s (26 bands, 1,705 irreducible k-points) on 4 vCPUs (AMD EPYC), summing to 89 s.", "BoltzTraP2, band interpolation and Boltzmann transport, 2 runs (12 atoms, 26 bands): 2.0 min (4,650 irreducible k-points) and 13 min (12,298 irreducible k-points) on 32 vCPUs.", "Together these used 18 vCPU-hours."]}}